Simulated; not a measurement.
{"formula": "CaSnN2", "space_group": "R-3m", "property": "relaxed structure and formation energy", "method": {"name": "r²SCAN", "program": "dft", "known_error": "On compounds other than oxides and halides in our tests, it missed measured formation enthalpies by 0.06 eV per atom and volumes by 1.6% on average. Its competing phases and elements may have used one too. Put on one zero, their energies agreed within 0.13 meV per atom in nine of ten, but about one magnetic run in fifty ended in another state."}, "notes": ["A learned potential took the relaxation's first steps, and DFT finished it. No distortion of lower symmetry was looked for, except any that an order of spins or orbitals brings, so the crystal may be unstable against one.", "The values with spin–orbit coupling rest on a further run, with no atom moved. All the others leave it out.", "The hull is built from a list of measured and predicted phases of these elements, in the same method. Most of those were relaxed by a learned potential and then loosely by DFT, which in a few left the potential's cell as it was.", "The formation energy is relative to fcc Ca, grey Sn and N₂ molecules.", "The gap in r²SCAN is typically 20 to 30% too narrow, by our tests."], "values": {"formation_energy_eV_per_atom": -0.605, "energy_above_hull_meV_per_atom": 0, "cohesive_energy_eV_per_atom": 4.33, "band_gap_eV": 2.16, "gap_is_direct": true, "least_direct_gap_eV": 2.16, "density_g_per_cm3": 5.94, "volume_Å3_per_atom": 13.06, "magnetic_order": "none", "formation_energy_with_spin_orbit_eV_per_atom": -0.6, "band_gap_with_spin_orbit_eV": 2.16, "least_direct_gap_with_spin_orbit_eV": 2.16, "dimensions_of_bonding": 3, "is_polar": false, "nearest_neighbours_Å": {"Sn–N": 2.26, "Ca–N": 2.46}, "neighbours": {"Ca": "6 N at 2.46 Å [CaN₆ octahedron, angles 84 to 96°]", "Sn": "6 N at 2.26 Å [SnN₆ octahedron, angles 86 to 94°]", "N": "3 Sn at 2.26 Å and 3 Ca at 2.46 Å"}, "shortest_distances_of_other_pairs_Å": {"Ca–Ca": 3.31, "Sn–Sn": 3.31, "Ca–Sn": 3.35}, "lowest_mixture_of_other_formulas": [{"formula": "Ca2SnN2", "space_group": "Cmce", "share_of_atoms": 0.625, "formation_energy_eV_per_atom": -0.824, "structure_is_from": "the Materials Project"}, {"formula": "N2", "space_group": "Pa-3", "share_of_atoms": 0.25, "formation_energy_eV_per_atom": -0.016, "structure_is_from": "the Materials Project"}, {"formula": "Sn", "share_of_atoms": 0.125}], "energy_above_that_mixture_meV_per_atom": -85}, "measured": ["Measured: band gap 2.3 eV (UV-vis diffuse reflectance)."], "structure": {"cell": {"a": 3.308, "c": 16.536}, "sites": [["Ca", "3a", 0, 0, 0], ["Sn", "3b", 0, 0, 0.5], ["N", "6c", 0, 0, 0.2393]], "relaxed_in": "r²SCAN", "before_relaxation": {"source": "a calculated one from the Alexandria database", "space_group": "R-3m", "cell": {"a": 3.344, "c": 16.664}, "sites": [["Ca", "3a", 0, 0, 0], ["Sn", "3b", 0, 0, 0.5], ["N", "6c", 0, 0, 0.2398]]}}, "notes_on_the_results": {"notes": ["Through its 6 N, Ca shares edges with 6 Ca and 6 Sn, and corners with 6 Sn. Through its 6 N, Sn shares edges with 6 Ca and 6 Sn, and corners with 6 Ca.", "Another structure of this formula, one from the Materials Project in space group Pna2_1, lies 26 meV per atom above the crystal.", "The relaxed crystal is itself among the listed phases, one from Alexandria.", "No moments survive from a start with parallel spins.", "The band gap is direct, at Γ."]}, "run_times": {"relaxation_and_ground_state": ["The learned potential PET-MAD, first guess at the structure, which DFT may not use (4 atoms): 16 s on 4 vCPUs (AMD EPYC).", "r²SCAN single point, 3 runs (4 atoms): from 4 s (196 k-points, spin-polarised) to 6 s (864 k-points) on 4 vCPUs (AMD EPYC), summing to 14 s.", "r²SCAN relaxation (4 atoms, 196 k-points, 5 steps): 6 s on 4 vCPUs (AMD EPYC).", "r²SCAN single point with band energies, 3 runs (4 atoms, 196 k-points): from 5 s (bands at 16 k-points) to 6 s (bands at 150 k-points) on 4 vCPUs (AMD EPYC), summing to 16 s.", "r²SCAN+SOC single point with band energies (4 atoms, 108 k-points, bands at 8 k-points): 6 s on 4 vCPUs (AMD EPYC).", "Together these used 3.9 vCPU-minutes."]}}